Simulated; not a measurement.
{"formula": "Mg2Al2Se4S", "space_group": "P-3m1", "property": "refractive index and optical absorption", "method": {"name": "r²SCAN+rVV10 by independent particles, moved to HSE06's gap, without excitons, local fields, phonons or spin–orbit coupling", "program": "dft", "known_error": "In our tests on 54 crystals with direct gaps over 1.2 eV, it missed the refractive index measured below the gap by 3% on average, while Abbe numbers were about a quarter too high, and absorption near the edge was often only half the measured."}, "notes": ["Local fields would lower the index and the absorption most for light polarised perpendicular to its layers. In our tests on four layered semiconductors, that index less the one within the layers was 0.2 to 0.6 too high, so a large birefringence may be half the real one, and a small one many times too small or of the wrong sign.", "The onsets share the error of HSE06's gap. In our tests on 150 semiconductors to which it gave 1 to 4 eV, HSE06 missed the measured gap by 0.3 eV on average, and was up to about 1 eV too narrow in ionic ones.", "The remaining notes are on the crystal's structure and ground state.", "The gap in r²SCAN+rVV10 is typically 20 to 30% too narrow, by our tests."], "caution": "Some of these results are doubtful; see the notes after them.", "values": {"refractive_index_at_long_wavelengths": 2.33, "electronic_permittivity": 5.43, "refractive_index_at_589_nm": 2.44, "refractive_index_at_589_nm_by_polarisation": {"across c": 2.41, "along c": 2.5}, "birefringence_at_long_wavelengths": 0.072, "birefringence_at_589_nm": 0.089, "abbe_number": null, "onset_of_direct_absorption_at_1_per_μm_eV": 3.41, "onset_above_band_gap_eV": 1.01, "onset_of_direct_absorption_at_10_per_μm_eV": 4.36, "direct_absorption_at_589_nm_per_μm": 0, "efficiency_of_an_ideal_solar_cell_0.5_μm_thick_by_direct_absorption_percent": 4.6}, "structure": {"cell": {"a": 3.83, "c": 15.908}, "sites": [["Mg", "2d", "1/3", "2/3", 0.0931], ["Al", "2d", "1/3", "2/3", 0.673], ["Se", "2d", "1/3", "2/3", 0.3944], ["Se", "2d", "1/3", "2/3", 0.8165], ["S", "1a", 0, 0, 0]], "relaxed_in": "r²SCAN+rVV10", "starting_structure": "a calculated one, made by putting other elements into a structure from the Materials Project or the Crystallography Open Database and relaxing it with the learned potential PET-OMat"}, "ground_state": {"method": "r²SCAN+rVV10", "program": "dft", "energy_above_hull_meV_per_atom": 29, "magnetic_order": "none"}, "notes_on_the_results": {"notes": ["Every transition is moved up by 0.34 eV, which makes the least direct gap 2.40 eV, as in HSE06. That is also its band gap.", "The transition across r²SCAN+rVV10's least direct gap, at Γ, is weak: its Kane energy 2|p|²/m is 0.72 eV, as a mean over polarisations (1.1 across c and 0.00 along c). That is summed over the 2 transitions within about 0.03 eV of the lowest. The first transition at that point whose mean Kane energy is 1 eV or more lies 0.96 eV higher.", "Direct absorption that is under 1 per μm, but can still matter in a thick piece, begins at the least direct gap of 2.40 eV.", "Some polarisation reaches 1 per μm at 3.38 eV, and at 3.52 eV all of them do, a spread of 0.14 eV. By axis, it is first reached at 3.52 eV across c and 3.38 eV along c.", "Up to 9 eV, the mean ε₂, smoothed, has a peak of 13 at 6.0 eV.", "The mean index rises by 0.0875 from 656 to 486 nm, for an Abbe number of 16.4, which doesn't count, since the crystal absorbs at or near those wavelengths.", "Sunlight (AM1.5G) offers 7.5 mA/cm² above the band gap of 2.40 eV, of which a film 500 nm thick on a mirror, with no reflection at its front, absorbs 2.4. With only the radiative loss of a perfect absorber with that gap, a film's efficiency would be 4.6%.", "Spin–orbit coupling, which is left out, narrows the least direct gap by 0.14 eV, and may move the onsets by as much."]}, "run_times": {"this_property": ["HSE06 single point (9 atoms, 72 k-points): 14 s on 16 vCPUs (AMD EPYC).", "r²SCAN+rVV10 single point with independent-particle optics, 2 runs (9 atoms, 144 k-points): 22 s (1 k-point for the optics, 16 empty bands) and 2.3 min (39 empty bands) on 4 vCPUs (AMD EPYC).", "Together these used 14 vCPU-minutes."]}}